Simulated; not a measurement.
{"formula": "Ta3N5", "space_group": "Cmcm", "property": "relaxed structure and ground state", "method": {"name": "rVV10", "program": "VASP 6.6.1", "in_general": "The crystal is relaxed with density functional theory in VASP, a plane-wave PAW code, using rVV10, a nonlocal van der Waals functional, with spin. DFT starts from a learned potential's guess (PET-MAD or PET-OMat) where that lies near the starting structure, and from the starting structure too where the guess goes far. A few collinear magnetic orders are tried wherever a moment survives, and the relaxation keeps the starting symmetry unless such an order lowers it. All this is at 0 K, for perfectly ordered crystals, without zero-point energy, spin–orbit coupling or a Hubbard U. VASP gives the energies, forces and stresses, and our own optimiser moves the atoms and the cell, with the stress corrected for the finite cutoff."}, "structure": {"cell": {"a": 3.912, "b": 10.391, "c": 10.425}, "sites": [["Ta", "4c", 0, 0.1961, 0.25], ["Ta", "8f", 0, 0.1329, 0.5606], ["N", "4c", 0, 0.7628, 0.25], ["N", "8f", 0, 0.0471, 0.119], ["N", "8f", 0, 0.3085, 0.0742]], "relaxed_in": "rVV10", "starting_structure": "a measured one from the Crystallography Open Database", "before_relaxation": {"space_group": "Cmcm", "cell": {"a": 3.886, "b": 10.212, "c": 10.262}, "sites": [["Ta", "4c", 0, 0.1971, 0.25], ["Ta", "8f", 0, 0.1346, 0.5591], ["N", "4c", 0, 0.7632, 0.25], ["N", "8f", 0, 0.047, 0.1195], ["N", "8f", 0, 0.3086, 0.0738]]}}, "values": {"volume_Å3_per_atom": 13.24, "density_g_per_cm3": 9.61, "formation_energy_eV_per_atom": -1.123, "band_gap_eV": 1.29, "least_direct_gap_eV": 1.51, "magnetic_order": "none"}, "measured": ["Measured at 16 K: a = 3.886 Å, b = 10.212 Å and c = 10.262 Å (Acta Crystallographica C 47, 2291, 1991; COD 1005006). The relaxed volume is 4.1% larger. In the measured cell, the relaxed fractional coordinates put every atom within 0.03 Å of its measured place."], "notes_on_the_results": {"notes": ["Relaxed Ta₃N₅: space group Cmcm, 16 atoms in the primitive cell, 13.24 Å³ per atom, 9.61 g/cm³", "Neighbours: Ta1 has 6 N (2 at 2.06, 2 at 2.08 and 2 at 2.17 Å) and 6 Ta at 3.30 Å. Ta2 has 6 N at 1.97 to 2.30 Å and 6 Ta (1 at 3.04, 3 at 3.30 and 2 at 3.37 Å). N1 has 4 Ta (2 at 2.08 and 2 at 2.25 Å). N2 has 3 Ta (1 at 1.97, 1 at 2.06 and 1 at 2.07 Å). N3 has 4 Ta (2 at 2.05, 1 at 2.17 and 1 at 2.30 Å).", "Formation energy: −1.123 eV per atom, from bcc Ta (space group Im-3m) and N₂ molecules.", "Magnetism: no moments survive from a start with parallel spins.", "Band gap (rVV10): 1.29 eV, indirect, from a point near k = (0.29, 0, 0) to the zone-boundary point k = (0, 1, 0). The least direct gap is 1.51 eV, at a point near k = (0, 0.5, 0). Here k is in the reciprocal axes of the conventional cell."]}, "run_times": {"this_calculation": ["VASP, rVV10 single point, 2 runs (16 atoms): 69 s (96 k-points) and 2.7 min (24 k-points, spin-polarised, light settings) on 32 vCPUs.", "The learned potential PET-OMat, finite-difference Hessian to precondition DFT's relaxation (16 atoms): 5 s on 4 vCPUs (AMD EPYC).", "VASP, rVV10 relaxation (16 atoms, 24 k-points, 3 steps): 2.7 min on 32 vCPUs (AMD EPYC).", "VASP, rVV10 single point with band energies (16 atoms, 48 k-points, bands at 109 k-points): 4.5 min on 32 vCPUs (AMD EPYC).", "Together these used 5.9 vCPU-hours."]}}